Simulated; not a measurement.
{"formula": "BaMnPtO6", "space_group": "P312", "property": "band gap", "method": {"name": "HSE06, without phonons or spin–orbit coupling", "program": "dft", "known_error": "In our tests on 44 magnetic insulators of 3d metals, HSE06 missed the measured gap, mostly an edge of absorption, by 0.7 eV on average, and was usually too wide."}, "notes": ["Whether the gap is direct is judged in the zone of the magnetic cell, which is twice as large as the crystal's primitive cell and folds its bands.", "HSE06 with spin–orbit coupling isn't set up here for magnets.", "Spin–orbit coupling, which is left out, may change this gap.", "The remaining notes are on the crystal's structure and ground state.", "The magnetic orders were compared without spin–orbit coupling, which is strong on Pt, and can change which is lowest.", "r²SCAN can choose the wrong magnetic order, or give one to a crystal that really has none."], "caution": "Some of these results are doubtful; see the notes after them.", "structure": {"cell": {"a": 5.119, "c": 5.71}, "sites": [["Ba", "1a", 0, 0, 0], ["Mn", "1d", "1/3", "2/3", 0.5], ["Pt", "1f", "2/3", "1/3", 0.5], ["O", "6l", 0.0113, 0.3929, 0.6867]], "relaxed_in": "r²SCAN", "starting_structure": "a calculated one from the Alexandria database"}, "values": {"band_gap_eV": 1.24, "gap_type": "indirect", "least_direct_gap_eV": 1.56, "band_gap_with_spin_orbit_eV": null}, "ground_state": {"method": "r²SCAN", "program": "dft", "energy_above_hull_meV_per_atom": 79, "band_gap_eV": 0.33, "band_gap_with_spin_orbit_eV": 0.0, "magnetic_order": "antiferromagnetic"}, "notes_on_the_results": {"notes": ["HSE06 can hold up moments and open a false gap in a compound of a 4d or 5d metal that is really a metal, as many ruthenates and molybdates are."]}, "run_times": {"this_property": ["HSE06 single point with band energies (18 atoms, 32 k-points, bands at 2 k-points, spin-polarised): 65 s on 16 vCPUs (AMD EPYC)."]}}